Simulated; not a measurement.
{"formula": "BaYS2F", "space_group": "P4/mmm", "property": "Seebeck coefficient against doping and temperature", "of": {"carriers": "electrons"}, "method": {"name": "Boltzmann equation at a constant relaxation time, on r²SCAN's bands with spin–orbit coupling and without rVV10", "program": "The DFT code and BoltzTraP2 26.3.1", "known_error": "In our only tests with gaps over 1 eV in r²SCAN, on three oxides and TiCoSb, whose gaps reach 2.2 eV, it fell short of all 14 measured coefficients, typically by a third."}, "notes": ["BoltzTraP2 interpolated the bands from 155 k-points that symmetry leaves distinct, and misses further points near the edges by about 1 meV.", "Each mass is that of one parabolic band with as many electrons and the same conductivity or Seebeck coefficient.", "The values without an axis are for grains of all orientations side by side.", "While one sign of carrier conducts, the coefficient depends on how the relaxation time changes with energy, and not on its length. The second set of values has scattering in proportion to the density of states, which in doped crystals missed measurements by more, nearly always falling short, and sometimes had the wrong sign.", "Doping only moves the Fermi level in the static crystal's bands, which is crude at 10²¹ per cm³. Phonon drag and polarons are left out, and whether the crystal can be so doped or so heated isn't calculated.", "The remaining notes are on the crystal's structure and ground state.", "The gap in r²SCAN+rVV10 is typically 20 to 30% too narrow, by our tests."], "caution": "Some of these results are doubtful; see the notes after them.", "values": {"net_doping_per_cm3": [1e+18, 1e+19, 1e+20, 1e+21], "seebeck_coefficient_microvolt_per_K": {"300 K": [-406, -215, -70, null], "600 K": [-498, -302, -129, null], "900 K": [-555, -359, -177, null]}, "seebeck_coefficient_with_scattering_by_density_of_states_microvolt_per_K": {"300 K": [-355, -170, -42, null], "600 K": [-445, -251, -85, null], "900 K": [-496, -300, -120, null]}, "seebeck_coefficient_by_axis_microvolt_per_K": {"a": {"300 K": [-406, -215, -70, null], "600 K": [-497, -301, -128, null], "900 K": [-554, -357, -175, null]}, "c": {"300 K": [-408, -218, -73, null], "600 K": [-503, -308, -136, null], "900 K": [-569, -373, -194, null]}}, "conductivity_over_relaxation_time_1e18_per_ohm_m_s": {"300 K": [0.07, 0.7, 6.5, null], "600 K": [0.067, 0.66, 6.2, null], "900 K": [0.063, 0.63, 6.0, null]}, "conductivity_over_relaxation_time_by_axis_1e18_per_ohm_m_s": {"a": {"300 K": [0.097, 0.96, 8.9, null], "600 K": [0.092, 0.91, 8.6, null], "900 K": [0.087, 0.86, 8.2, null]}, "c": {"300 K": [0.016, 0.16, 1.6, null], "600 K": [0.016, 0.16, 1.6, null], "900 K": [0.016, 0.16, 1.6, null]}}, "fermi_level_above_the_conduction_band_bottom_eV": {"300 K": [-0.06, 0.01, 0.14, null], "600 K": [-0.17, -0.04, 0.13, null], "900 K": [-0.31, -0.12, 0.1, null]}, "conductivity_mass_in_electron_masses": {"300 K": [0.4, 0.41, 0.44, null], "600 K": [0.42, 0.43, 0.45, null], "900 K": [0.45, 0.45, 0.47, null]}, "seebeck_mass_in_electron_masses": {"300 K": [0.51, 0.51, 0.52, null], "600 K": [0.52, 0.52, 0.53, null], "900 K": [0.54, 0.54, 0.56, null]}, "highest_power_factor_over_relaxation_time_1e10_W_per_m_K2_s": {"300 K": 3.8, "600 K": 12, "900 K": 25}, "doping_at_that_power_factor_per_cm3": {"300 K": 3e+19, "600 K": 8e+20, "900 K": 9e+20}, "seebeck_coefficient_at_that_power_factor_microvolt_per_K": {"300 K": -134, "600 K": -53, "900 K": -76}, "with_a_coefficient_of_at_least_100_microvolt_per_K": {"highest_power_factor_over_relaxation_time_1e10_W_per_m_K2_s": {"600 K": 10, "900 K": 22}, "doping_at_that_power_factor_per_cm3": {"600 K": 1e+20, "900 K": 4e+20}, "seebeck_coefficient_at_that_power_factor_microvolt_per_K": {"600 K": -131, "900 K": -101}}, "gap_of_these_bands_eV": 2.33}, "structure": {"cell": {"a": 5.328, "c": 4.324}, "sites": [["Ba", "1a", 0, 0, 0], ["Y", "1d", 0.5, 0.5, 0.5], ["S", "2e", 0, 0.5, 0.5], ["F", "1c", 0.5, 0.5, 0]], "relaxed_in": "r²SCAN+rVV10", "starting_structure": "a calculated one from the Alexandria database"}, "ground_state": {"method": "r²SCAN+rVV10", "program": "dft", "energy_above_hull_meV_per_atom": 48, "magnetic_order": "none"}, "notes_on_the_results": {"notes": ["The bands have a gap of 2.33 eV, against a gap of 2.33 eV without spin–orbit coupling.", "Within 0.3 eV of their bottom, the conduction bands have minima at Γ (one valley).", "A null Seebeck coefficient at one doping is where the Fermi level would lie over 0.5 eV beyond the gap, which wasn't calculated.", "The highest power factor is sought among the dopings of 10¹⁷ to 10²¹ per cm³ that give the coefficient the carriers' own sign, and leave the Fermi level within 0.5 eV of the gap. At 600 and 900 K it is still rising at one of those limits. At 600 and 900 K its coefficient is under 100 μV/K in size, so the carriers' own conduction of heat would leave a poor thermoelectric."]}, "run_times": {"this_property": ["r²SCAN single point, 2 runs (5 atoms): 7 s (72 k-points) and 10 s (300 k-points) on 4 vCPUs (AMD EPYC).", "r²SCAN single point with band energies, 2 runs (5 atoms, 72 k-points): 7 s (bands at 6 k-points) and 8 s (bands at 59 k-points) on 4 vCPUs (AMD EPYC).", "r²SCAN+SOC single point with band energies (5 atoms, 72 k-points, bands at 42 k-points): 23 s on 4 vCPUs (Intel Xeon).", "r²SCAN+SOC single point with band energies, 2 runs (5 atoms, 72 k-points): 8 s (bands at 60 k-points) and 10 s (bands at 89 k-points) on 16 vCPUs (Intel Xeon).", "BoltzTraP2, band interpolation and Boltzmann transport (5 atoms, 7 bands, 155 irreducible k-points): 5 s on 4 vCPUs (Intel Xeon).", "BoltzTraP2, band interpolation and search for valleys (5 atoms, 7 bands, 155 irreducible k-points): 3 s on 4 vCPUs (AMD EPYC).", "Together these used 9.0 vCPU-minutes."]}}